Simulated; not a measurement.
{"formula": "Tc", "space_group": "P6_3/mmc", "property": "the elastic constants, and the bulk, shear and Young's moduli, in a hybrid", "method": {"name": "small strains in a hybrid, starting from the crystal as relaxed in r²SCAN0", "program": "dft", "run_in": "r²SCAN0", "as_run": ["The DFT code strained the relaxed crystal in r²SCAN0. Its stresses are corrected for a coarse k-mesh by runs of r²SCAN. r²SCAN has next to no gap there, so that correction is rough. With unscreened exchange a metal's shear constants may be further off."], "in_general": "The crystal is strained slightly along each independent direction, in the hybrid that relaxed it and its own magnetic order. Each cell's atoms are relaxed on a coarse k-mesh, and r²SCAN's change of stress on a fine one corrects for that, except in a magnetic or correlated insulator, or where a strain nearly closes r²SCAN's gap. The moduli are Hill's means at 0 K. The DFT code relaxes the crystal and each strained cell's atoms, and gives the stresses. Our own scripts combine them and fit the constants.", "caveats": ["Those differ slightly, which adds to the error of any difference between the runs, and can by itself fail a check."]}, "caution": "Some of these results are doubtful; see the notes after them.", "values": {"bulk_modulus_in_GPa": 357, "shear_modulus_in_GPa": 135, "Young's_modulus_in_GPa": 359}, "structure": {"cell": {"a": 2.713, "c": 4.335}, "sites": [["Tc", "2c", "1/3", "2/3", 0.25]], "relaxed_in": "r²SCAN0", "starting_structure": "a measured one from the Crystallography Open Database"}, "notes_on_the_results": {"notes": ["The DFT code strained the relaxed crystal in r²SCAN0. Its stresses are corrected for a coarse k-mesh by runs of r²SCAN. r²SCAN has next to no gap there, so that correction is rough. With unscreened exchange a metal's shear constants may be further off.", "Elastic constants in GPa (atoms relaxed under strains of about 2%, x along a and y in the plane of a and b): C₁₁ = 607, C₁₂ = 261, C₁₃ = 209, C₃₃ = 645, C₄₄ = 82.1.", "A polycrystal, by Hill's mean: bulk modulus 357 GPa, shear modulus 135 GPa, Young's modulus 359 GPa, Poisson's ratio 0.33.", "A strain moves atoms by up to 0.08 Å, so a constant may depend on the strain's size.", "With 2,560 k-points on the coarse mesh in place of 2,025, the bulk and shear moduli are 361 and 141 GPa, and single strains' stiffnesses move by up to 9%.", "Held at the hybrid's lattice and not its own, and with its atoms relaxed, r²SCAN gives a bulk modulus of 360 GPa and a shear modulus of 147 GPa."], "on_the_method": {"caveats": ["With 2,560 k-points on the coarse mesh in place of 2,025, the bulk and shear moduli are 361 and 141 GPa, and single strains' stiffnesses move by up to 9%."]}}, "run_times": {"this_calculation": ["r²SCAN relaxation in a fixed cell for the elastic constants, 5 runs (2 atoms, 17,100 k-points): from 3 s (1 step) to 1.8 min (11 steps) on 16 vCPUs (AMD EPYC), summing to 3.5 min.", "r²SCAN0 relaxation in a fixed cell for the elastic constants, 4 runs (2 atoms, 2,025 k-points): from 82 s (1 step) to 27 min (8 steps) on 16 vCPUs (AMD EPYC), summing to 45 min.", "r²SCAN single point for the elastic constants, 8 runs (2 atoms): from 4 s (2,025 k-points) to 8 s (2,560 k-points) on 4 vCPUs (AMD EPYC), summing to 46 s.", "r²SCAN single point for the elastic constants, 2 runs (2 atoms, 17,100 k-points): 8 s each on 4 vCPUs (AMD EPYC).", "r²SCAN single point for the elastic constants, 2 runs (2 atoms, 17,100 k-points): 11 s each on 16 vCPUs (AMD EPYC).", "r²SCAN0 single point for the elastic constants, 4 runs (2 atoms, 2,560 k-points): 3.4 to 4.3 min each on 16 vCPUs, summing to 15 min.", "Together these used 17 vCPU-hours."]}}